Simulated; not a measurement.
{"formula": "MgCoSiO4", "space_group": "Pnma", "property": "refractive index and optical absorption", "method": {"name": "r²SCAN+U by independent particles, moved to HSE06's gap, without excitons, local fields, phonons or spin–orbit coupling", "program": "dft", "known_error": "We have no test on magnets, and in our tests on 54 other crystals with direct gaps over 1.2 eV, it missed the refractive index measured below the gap by 3% on average."}, "notes": ["In a magnet one shift for all transitions is crude, and those within an ion's own shell, which colour many such crystals, are missing.", "The onsets share the error of HSE06's gap. In our tests on 44 magnetic insulators of 3d metals, HSE06 missed the measured gap, mostly an edge of absorption, by 0.7 eV on average, and was usually too wide.", "The remaining notes are on the crystal's structure and ground state.", "In our tests on oxides, the gap in r²SCAN with a U missed measured ones by 0.5 eV on average, and was about as often too wide as too narrow.", "r²SCAN+U can choose the wrong magnetic order, or give one to a crystal that really has none."], "structure": {"cell": {"a": 10.253, "b": 5.975, "c": 4.782}, "sites": [["Mg", "4c", 0.2237, 0.25, 0.492], ["Co", "4a", 0, 0, 0], ["Si", "4c", 0.4048, 0.25, 0.9272], ["O", "4c", 0.0527, 0.25, 0.7108], ["O", "4c", 0.4048, 0.25, 0.2671], ["O", "8d", 0.1649, 0.5333, 0.2805]], "relaxed_in": "r²SCAN+U (U = 2.3 eV on Co)", "starting_structure": "a calculated one from the Open Quantum Materials Database"}, "values": {"refractive_index_at_long_wavelengths": 1.72, "electronic_permittivity": 2.97, "refractive_index_at_589_nm": 1.74, "refractive_index_at_589_nm_by_polarisation": {"along a": 1.72, "along b": 1.74, "along c": 1.77}, "birefringence_at_long_wavelengths": 0.05, "birefringence_at_589_nm": 0.053, "abbe_number": 57, "onset_of_direct_absorption_at_1_per_μm_eV": 4.95, "onset_above_band_gap_eV": 0.4, "onset_of_direct_absorption_at_10_per_μm_eV": 6.26, "direct_absorption_at_589_nm_per_μm": 0, "efficiency_of_an_ideal_solar_cell_0.5_μm_thick_by_direct_absorption_percent": 0.0}, "ground_state": {"method": "r²SCAN+U", "program": "dft", "energy_above_hull_meV_per_atom": 0, "magnetic_order": "antiferromagnetic"}, "notes_on_the_results": {"notes": ["Every transition is moved up by 1.18 eV, which makes the least direct gap 4.55 eV, as in HSE06. That is also its band gap.", "The transition across r²SCAN+U's least direct gap is forbidden or nearly so: its Kane energy 2|p|²/m is under 0.01 eV. The first transition at that point whose mean Kane energy is 1 eV or more lies 2.48 eV higher.", "Direct absorption that is under 1 per μm, but can still matter in a thick piece, begins at the least direct gap of 4.55 eV.", "Some polarisation reaches 1 per μm at 4.90 eV, and at 5.97 eV all of them do, a spread of 1.07 eV. By axis, it is first reached at 5.97 eV along a, 4.94 eV along b and 4.90 eV along c. In between, the strongest absorption falls back to 0.57 per μm, at 5.70 eV.", "Up to 12 eV, the mean ε₂, smoothed by 0.1 eV, has peaks of 0.24 at 5.1 eV, 0.56 at 6.3 eV, 2.4 at 7.6 eV and 2.0 at 9.2 eV."]}, "run_times": {"this_property": ["HSE06 single point with band energies (56 atoms, 8 k-points, bands at 4 k-points, spin-polarised): 2.6 min on 32 vCPUs (Intel Xeon).", "r²SCAN+U single point with independent-particle optics (56 atoms, 72 k-points, 36-point k-mesh for the optics, 399 bands, k·p interpolation between the k-points, spin-polarised): 3.5 min on 16 vCPUs (Intel Xeon).", "r²SCAN+U single point with independent-particle optics (56 atoms, 72 k-points, 1 k-point for the optics, 120 empty bands, spin-polarised): 4.2 min on 16 vCPUs (Intel Xeon).", "Together these used 3.5 vCPU-hours."]}}